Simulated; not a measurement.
{"formula": "Ag2AlCr2S6", "space_group": "C2/m", "property": "magnetic moments under pressure", "method": {"name": "r²SCAN, from cells of slightly less and more volume with the shape and atoms relaxed, at 0 K", "program": "dft", "known_error": "In our tests of r²SCAN on three strongly magnetic metals, the net moment's fall with pressure was within 12% of the measured one in two of them, but three times too small in YFe₂, and in 29 crystals whose d ln m/d ln V was 1 or more, another meta-GGA found no magnetic order in half, and typically differed by a factor of two in the rest."}, "notes": ["The remaining notes are on the crystal's structure and ground state.", "r²SCAN can give a metal moments that are too large, or that the real one lacks, and can choose the wrong order."], "caution": "The crystal's structure or ground state is in some doubt; see the notes after the results.", "structure": {"cell": {"a": 6.083, "b": 10.142, "c": 7.535, "beta": 105.76}, "sites": [["Ag", "4g", 0, 0.1671, 0], ["Al", "2c", 0, 0, 0.5], ["Cr", "4h", 0, 0.3496, 0.5], ["S", "4i", 0.3915, 0, 0.6934], ["S", "8j", 0.1083, 0.1694, 0.3251]], "relaxed_in": "r²SCAN", "starting_structure": "a calculated one from the Alexandria database"}, "values": {"log_moment_slope_with_log_volume": 0.52, "hydrostatic_bulk_modulus_GPa": 62.7}, "ground_state": {"method": "r²SCAN", "program": "dft", "energy_above_hull_meV_per_atom": 87, "magnetic_order": "antiferromagnetic", "kind_of_order_is_decided_in_this_method": false}, "notes_on_the_results": {"notes": ["With 2% less and more volume (steps of 0.02 in ln V), and the shape and atoms relaxed, in the same magnetic order, the pressure changes by +1.31 and −1.20 GPa, which is a bulk modulus of 62.7 GPa. Each 1% of volume changes a by 0.38%, b by 0.38% and c by 0.26%, and the angles too.", "The integral of the spin density's size, which is 0.61 μB per atom, changes by −1.02% when squeezed and by +1.08% when stretched, so d ln m/d ln V is 0.52.", "The remaining notes are on the crystal's structure and ground state.", "The magnetic order is undecided, since the lowest states are too close to rank with confidence.", "The ground state's bands, in r²SCAN, touch or overlap only slightly, and that functional can close a real gap."]}, "run_times": {"this_property": ["r²SCAN relaxation in a fixed cell, 9 runs (22 atoms, 243 k-points, spin-polarised): from 97 s (3 steps) to 2.6 min (5 steps) on 16 vCPUs, summing to 20 min."]}}